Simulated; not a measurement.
{"material": "amorphous SiO₂/largely crystalline HfO₂ with an oxide layer of 75% Sm and 25% Al", "family": "dipole layers between amorphous silica and largely crystalline hafnia", "design": {"dopant": "Sm", "codopant": "Al", "share": 25}, "added_cations_1e14_per_cm2": {"Al": 1.81, "Sm": 5.44}, "method": "Learned potentials made this structure. NEP89 quenched the two films, and PET-MAD relaxed them, and then, with every mass set to 25 u, melted the middle of the stack at 5000 K, held it at 3200 K for 4.5 ps, cooled it to 1400 K in 9 ps and then to 100 K, and relaxed it. r²SCAN in our DFT code at 500 eV (PAW, Γ point, dipole correction) then relaxed it for up to 12 steps, towards 0.12 eV/Å. Atoms tagged 0 stayed where the potentials put them, and those tagged 2 moved as one body. The undoped stacks' and crystalline oxides' values were calculated beforehand in our DFT code, with the same PAW files. A threshold shift is the vacuum step of a blank, which is the same stack with a layer of HfO₂, less this stack's. The learned potential is poor for open 4f shells, so it melted Y in place of Sm, and only the DFT relaxation tells the two apart. There Sm is trivalent, with its 4f electrons held in the core, so their levels are left out of the gap.", "check_against_measurements": "This method missed its check: for six elements, differences between mean shifts were 0.32 V off, where 0.25 was allowed and predicting no change gives 0.44. That supports a large change's direction, and not its size. The other quantities are unchecked. Measured with Al alone, in other stacks: +40 mV for each 10¹⁴/cm² (Suarez-Segovia et al., IEEE Electron Device Letters), and +0.12 V for 0.56 nm of its oxide (Zheng et al., IEEE Transactions on Electron Devices, 2022). No measured shift was compared for Sm.", "limits": "There is no silicon channel, gate metal or fixed charge, and the layer was put at the interface by hand. The potentials have no explicit long-range electrostatics. PET-MAD's energies favour large dipoles more than r²SCAN's do, so it probably exaggerates differences between layers. The slab's free faces can set its gap. The melt's height is fixed by an assumed volume for each oxide, which the added thickness mostly repeats.", "note": "This is one small glass. Its step scatters from glass to glass by 0.6 to 1.2 V, depending on the layer, so only the mean of many is a prediction. A state's shares are as our DFT code divides it among the atoms, and another division would give other shares.", "caution": "Some of these results are doubtful; see the notes after them.", "zero_of_the_shifts": "The blank only adds HfO₂ to HfO₂, which should shift nothing, yet its vacuum step lies 0.26 ± 0.05 V from that of the stack with no layer, for an unknown cause. So the zero of these shifts is unsure by about that much, and those from the blank were mostly more negative than the measured ones.", "threshold_shift_of_all_cells_V": {"mean": -0.41, "standard_error": 0.08, "cells": 128, "mean_from_the_stack_with_no_layer": -0.145}, "r2SCAN": {"vacuum_step_hafnia_less_silica_eV": -0.51, "slab_gap_eV": 4.333, "highest_filled_state_shares": {"O": 0.95, "Si": 0.0, "Hf": 0.05, "Sm": 0.0, "Al": 0.0}, "lowest_empty_state_shares": {"O": 0.41, "Si": 0.0, "Hf": 0.59, "Sm": 0.0, "Al": 0.0}, "threshold_shift_V": -0.264, "largest_force_left_eV_per_angstrom": 0.099, "dopants": {"Al": {"effective_coordination_number": 3.95, "oxygen_bond_angstrom": 1.773, "share_of_its_oxygens_on_Si": 0.5, "share_of_its_oxygens_on_Hf": 0.38}, "Sm": {"effective_coordination_number": 5.5, "oxygen_bond_angstrom": 2.364, "share_of_its_oxygens_on_Si": 0.48, "share_of_its_oxygens_on_Hf": 0.59}}, "Si_O_Si_bridges": 41, "oxygens_on_one_Si": 14, "O_O_bonds": 0}, "structure_from_the_learned_potentials": {"cell_angstrom": [10.5, 10.5, 29.0], "elements": "O O O O O O Si O O O O Si O Si O O O O O O Si Si O O O Si O O Si Si O O Si O O O Si Si O O O Si O Si O Si O O O O O Si Si Si O O Si Si O Si O Si O Si O O O Si O O O Si O O O Hf O O O Hf Hf Hf O O O Hf Hf O O O O O O O O O O O Hf O O Hf O Hf O Hf O O Hf Hf O O Hf O O Hf Hf Hf O O O O O Hf Hf Hf O O O O O O Hf O O O Hf Hf O O Hf Hf O O O O O Sm Al Sm Sm O O Al O O Sm O O Sm O O O Sm", "tags": "10001101011011010100010001101011110100110100101110011000110110110010001012112222121121221212222111111221211221212112211222212111121221121112221211111111111111111111", "positions_angstrom": [[9.19, 1.184, 11.947], [0.661, 9.747, 8.117], [6.392, 0.08, 5.852], [7.056, 6.276, 7.742], [9.624, 10.113, 14.361], [6.692, 4.674, 9.919], [3.548, 4.322, 8.363], [1.14, 8.932, 12.843], [1.014, 5.761, 5.494], [1.908, 8.918, 10.333], [5.947, 9.103, 13.126], [2.032, 4.522, 5.793], [2.535, 4.604, 12.119], [6.987, 9.474, 9.836], [0.21, 8.219, 5.999], [8.81, 2.126, 9.428], [8.786, 9.761, 6.841], [3.623, 5.396, 9.539], [6.623, 9.384, 8.266], [3.448, 2.837, 9.011], [7.683, 5.137, 8.672], [5.132, 10.184, 12.214], [4.848, 4.446, 7.394], [6.923, 8.059, 5.916], [3.56, 4.6, 5.141], [10.302, 6.312, 9.497], [5.254, 5.759, 11.867], [0.083, 6.417, 7.905], [1.564, 10.16, 9.378], [8.781, 2.547, 7.866], [7.29, 8.023, 10.488], [0.194, 3.232, 11.655], [2.414, 8.736, 11.865], [3.532, 9.886, 12.171], [0.452, 0.403, 5.738], [0.981, 1.517, 13.454], [10.4, 6.648, 6.295], [6.131, 1.59, 6.419], [0.87, 5.462, 10.37], [8.99, 8.465, 12.622], [1.228, 3.154, 5.344], [10.178, 2.204, 12.812], [7.602, 1.926, 6.978], [0.953, 1.858, 6.305], [9.936, 7.62, 10.414], [5.069, 4.354, 5.787], [8.88, 5.611, 9.621], [5.446, 1.138, 12.878], [7.046, 4.025, 12.688], [2.431, 1.623, 6.914], [10.278, 2.245, 7.359], [10.245, 8.817, 13.673], [9.418, 0.926, 10.331], [3.51, 1.493, 8.106], [5.62, 2.829, 5.467], [5.017, 1.381, 7.572], [8.582, 7.541, 11.346], [6.706, 5.093, 11.531], [8.871, 6.285, 5.809], [0.918, 4.682, 11.816], [0.521, 0.683, 10.141], [7.275, 6.494, 6.15], [7.983, 6.132, 11.968], [1.575, 1.908, 14.953], [2.263, 4.556, 7.405], [8.531, 4.134, 7.734], [8.438, 10.194, 10.012], [10.399, 9.663, 6.671], [6.222, 5.468, 5.395], [3.064, 0.186, 8.916], [3.156, 7.304, 11.999], [7.186, 9.444, 6.731], [7.367, 4.031, 15.625], [4.079, 10.238, 23.847], [5.555, 7.983, 19.195], [9.131, 7.138, 16.32], [9.315, 2.591, 21.845], [7.575, 7.798, 23.801], [7.581, 10.24, 23.85], [5.826, 3.839, 23.429], [3.63, 3.966, 19.608], [7.578, 1.18, 22.324], [0.059, 7.729, 14.871], [7.483, 1.07, 20.248], [4.077, 2.545, 23.796], [3.358, 7.894, 19.664], [4.081, 6.425, 22.324], [9.328, 0.061, 22.036], [1.046, 6.332, 17.069], [4.076, 4.988, 23.855], [1.535, 8.955, 19.372], [2.321, 2.585, 21.844], [0.581, 4.984, 23.859], [9.323, 7.839, 21.844], [5.83, 0.062, 22.032], [8.108, 8.995, 19.659], [7.426, 0.824, 15.692], [9.071, 6.512, 18.302], [2.441, 0.415, 19.53], [3.492, 7.828, 17.718], [4.978, 2.466, 15.729], [5.831, 9.09, 23.422], [5.824, 2.588, 21.841], [5.521, 4.424, 16.204], [7.576, 4.989, 23.859], [9.245, 1.834, 19.604], [9.781, 5.018, 15.734], [0.571, 2.542, 23.8], [9.325, 3.839, 23.434], [6.278, 9.732, 19.942], [5.83, 5.309, 22.04], [3.744, 1.907, 19.94], [7.578, 6.428, 22.329], [3.866, 6.012, 20.22], [7.57, 8.574, 16.72], [2.332, 9.087, 23.422], [0.582, 6.422, 22.327], [9.892, 8.14, 19.316], [6.018, 10.36, 17.955], [2.337, 7.834, 21.837], [7.571, 2.546, 23.802], [4.085, 7.795, 23.795], [9.329, 5.312, 22.047], [0.246, 5.186, 18.51], [4.078, 1.176, 22.322], [8.479, 4.918, 14.029], [1.875, 4.094, 18.884], [8.832, 0.905, 17.91], [0.558, 1.116, 20.113], [0.586, 7.793, 23.794], [7.956, 6.652, 14.737], [2.33, 5.307, 22.037], [9.329, 9.091, 23.427], [9.488, 3.497, 18.525], [0.464, 6.453, 20.077], [0.579, 10.234, 23.853], [5.549, 8.136, 17.207], [4.405, 0.647, 16.396], [4.761, 4.134, 18.055], [2.326, 0.059, 22.033], [0.577, 1.174, 22.326], [2.327, 3.838, 23.43], [2.95, 0.997, 14.984], [5.831, 7.837, 21.837], [9.231, 2.802, 13.972], [10.18, 8.673, 17.413], [4.043, 9.756, 20.182], [1.402, 5.54, 14.946], [7.681, 10.32, 17.116], [1.789, 8.455, 16.564], [9.031, 2.57, 16.291], [4.564, 4.844, 14.486], [4.754, 9.314, 15.744], [3.601, 5.765, 11.216], [5.798, 10.171, 10.686], [2.161, 3.43, 14.755], [4.127, 2.864, 13.731], [2.793, 7.236, 14.947], [0.53, 1.813, 16.131], [4.735, 7.12, 14.101], [0.084, 5.36, 13.056], [5.587, 6.486, 16.188], [2.884, 0.287, 17.609], [7.63, 0.14, 13.701]]}, "structure_after_r2SCAN": {"cell_angstrom": [10.5, 10.5, 29.0], "elements": "O O O O O O Si O O O O Si O Si O O O O O O Si Si O O O Si O O Si Si O O Si O O O Si Si O O O Si O Si O Si O O O O O Si Si Si O O Si Si O Si O Si O Si O O O Si O O O Si O O O Hf O O O Hf Hf Hf O O O Hf Hf O O O O O O O O O O O Hf O O Hf O Hf O Hf O O Hf Hf O O Hf O O Hf Hf Hf O O O O O Hf Hf Hf O O O O O O Hf O O O Hf Hf O O Hf Hf O O O O O Sm Al Sm Sm O O Al O O Sm O O Sm O O O Sm", "tags": "10001101011011010100010001101011110100110100101110011000110110110010001012112222121121221212222111111221211221212112211222212111121221121112221211111111111111111111", "positions_angstrom": [[9.306, 1.211, 11.918], [0.661, 9.747, 8.117], [6.392, 0.08, 5.852], [7.056, 6.276, 7.742], [9.8, 10.145, 14.324], [6.71, 4.654, 9.91], [3.548, 4.322, 8.363], [1.224, 8.999, 12.728], [1.014, 5.761, 5.494], [1.936, 8.883, 10.258], [6.051, 9.096, 12.887], [2.032, 4.522, 5.793], [2.626, 4.677, 12.066], [7.042, 9.507, 9.811], [0.21, 8.219, 5.999], [8.825, 2.139, 9.429], [8.786, 9.761, 6.841], [3.666, 5.425, 9.5], [6.623, 9.384, 8.266], [3.448, 2.837, 9.011], [7.683, 5.137, 8.672], [5.207, 10.23, 12.087], [4.848, 4.446, 7.394], [6.923, 8.059, 5.916], [3.56, 4.6, 5.141], [10.316, 6.303, 9.488], [5.31, 5.742, 11.839], [0.083, 6.417, 7.905], [1.578, 10.153, 9.359], [8.781, 2.547, 7.866], [7.33, 8.059, 10.473], [0.384, 3.212, 11.563], [2.5, 8.772, 11.776], [3.609, 9.937, 12.031], [0.452, 0.403, 5.738], [1.17, 1.456, 13.326], [10.4, 6.648, 6.295], [6.131, 1.59, 6.419], [0.925, 5.451, 10.284], [9.064, 8.51, 12.588], [1.228, 3.154, 5.344], [10.375, 2.201, 12.736], [7.602, 1.926, 6.978], [0.953, 1.858, 6.305], [9.968, 7.61, 10.399], [5.069, 4.354, 5.787], [8.891, 5.608, 9.614], [5.57, 1.136, 12.8], [7.087, 4.02, 12.666], [2.431, 1.623, 6.914], [10.278, 2.245, 7.359], [10.368, 8.854, 13.598], [9.47, 0.941, 10.308], [3.51, 1.493, 8.106], [5.62, 2.829, 5.467], [5.017, 1.381, 7.572], [8.619, 7.573, 11.334], [6.764, 5.089, 11.515], [8.871, 6.285, 5.809], [1.013, 4.697, 11.735], [0.568, 0.705, 10.108], [7.275, 6.494, 6.15], [8.012, 6.158, 11.938], [1.835, 1.835, 14.808], [2.263, 4.556, 7.405], [8.531, 4.134, 7.734], [8.508, 10.198, 9.979], [10.399, 9.663, 6.671], [6.222, 5.468, 5.395], [3.064, 0.186, 8.916], [3.247, 7.354, 11.905], [7.186, 9.444, 6.731], [7.538, 4.112, 15.516], [4.455, 10.398, 23.657], [5.861, 8.051, 19.05], [9.383, 7.162, 16.224], [9.692, 2.752, 21.655], [7.952, 7.958, 23.611], [7.957, 10.401, 23.66], [6.203, 3.999, 23.239], [3.927, 4.035, 19.554], [7.954, 1.341, 22.134], [0.234, 7.75, 14.743], [7.827, 1.184, 20.081], [4.453, 2.705, 23.606], [3.673, 7.969, 19.461], [4.458, 6.586, 22.133], [9.705, 0.222, 21.846], [1.302, 6.413, 16.948], [4.452, 5.149, 23.665], [1.852, 9.077, 19.129], [2.698, 2.745, 21.654], [0.958, 5.145, 23.669], [9.7, 7.999, 21.654], [6.207, 0.222, 21.842], [8.406, 9.099, 19.497], [7.566, 0.891, 15.656], [9.371, 6.582, 18.24], [2.813, 0.502, 19.37], [3.803, 7.946, 17.521], [5.204, 2.562, 15.539], [6.207, 9.251, 23.232], [6.2, 2.749, 21.651], [5.696, 4.491, 16.125], [7.953, 5.15, 23.669], [9.604, 1.901, 19.454], [9.979, 5.092, 15.638], [0.948, 2.703, 23.61], [9.702, 4.0, 23.244], [6.571, 9.815, 19.81], [6.206, 5.47, 21.849], [4.134, 1.956, 19.847], [7.954, 6.589, 22.139], [4.214, 6.109, 20.037], [7.859, 8.636, 16.585], [2.708, 9.248, 23.232], [0.958, 6.583, 22.137], [10.191, 8.236, 19.18], [6.312, 10.419, 17.834], [2.714, 7.994, 21.647], [7.947, 2.707, 23.612], [4.462, 7.956, 23.605], [9.706, 5.473, 21.857], [0.569, 5.281, 18.408], [4.454, 1.336, 22.132], [8.638, 4.968, 13.968], [2.194, 4.172, 18.786], [9.166, 0.928, 17.796], [0.942, 1.235, 19.944], [0.963, 7.954, 23.604], [8.166, 6.721, 14.641], [2.706, 5.467, 21.847], [9.705, 9.252, 23.237], [9.824, 3.575, 18.409], [0.854, 6.586, 19.926], [0.956, 10.394, 23.662], [5.854, 8.214, 17.075], [4.79, 0.717, 16.179], [5.033, 4.152, 17.985], [2.703, 0.219, 21.843], [0.954, 1.335, 22.136], [2.704, 3.999, 23.239], [3.22, 0.948, 14.837], [6.207, 7.998, 21.647], [9.471, 2.887, 13.868], [10.39, 8.749, 17.277], [4.363, 9.811, 20.026], [1.707, 5.621, 14.798], [7.987, 10.36, 17.036], [2.031, 8.753, 16.427], [9.303, 2.642, 16.203], [4.565, 4.992, 14.529], [5.159, 9.377, 15.522], [3.678, 5.827, 11.162], [5.847, 10.274, 10.562], [2.327, 3.378, 14.599], [4.329, 3.021, 13.494], [2.97, 7.482, 14.784], [0.823, 1.685, 16.011], [4.974, 7.271, 14.017], [0.174, 5.396, 12.937], [5.888, 6.529, 16.134], [3.315, 0.382, 17.461], [7.734, 0.122, 13.632]]}, "notes_on_the_results": {"known_limit": "Where our DFT code holds a lanthanide's 4f shell in the core, it uses pslibrary's PAW files with an added f projector. That projector was set by agreement with VASP, so a repeat in VASP isn't wholly independent. "}, "run_times": ["melt and quench of 2 cells with the learned potential PET-MAD, 64 runs (164 atoms): 2,030 to 4,439 s each on 4 vCPUs (AMD EPYC, Intel Xeon).", "r²SCAN relaxation in our DFT code, 128 runs (164 atoms): 111 to 1,265 s each on 16 vCPUs (AMD EPYC, Intel Xeon).", "HSE06 single point in our DFT code, 4 runs (164 atoms): 467 to 897 s each on 16 vCPUs (AMD EPYC, Intel Xeon)."]}